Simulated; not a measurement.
{"formula": "CuFeIBr3", "space_group": "P1", "property": "magnetic ordering temperature, exchange couplings and magnons", "method": {"name": "r²SCAN+U+rVV10 (U = 2.5 eV on Fe) fit to collinear orders' energies, with a classical Monte Carlo", "program": "The DFT code and UppASD 6.0.2", "known_error": "On oxides and fluorides with a U it was mostly too low, and came within a quarter of the measured ordering temperature for 7 of 9 in our first test but only 1 of 11 in a second, where it gave 0.1 to 2 times the measured one, and it was far too high for a ferromagnetic iodide."}, "notes": ["These values belong to the calculated collinear order, which may well not be the real one, and another order would have others.", "The couplings are from the energies of collinear orders, with the relaxed crystal held. 28 runs were made, in cells of up to 24 atoms. The k-meshes have 16 to 32 points.", "The model leaves out anisotropy, which can hold a collinear order against a small gain.", "The Curie–Weiss temperature is much rougher than an ordering temperature, and can have the wrong sign where couplings compete.", "A coupling's neighbours are the number of such pairs that an atom of its first site has, on average.", "With the same couplings, quantum spins S would have mean-field and Curie–Weiss temperatures (S + 1)/S times as large as these classical ones.", "With a U the couplings and magnons may still be too strong. Classical spins order too low, which can hide that in the temperature.", "The values leave out spin–orbit coupling.", "The remaining notes are on the crystal's structure and ground state.", "r²SCAN binds monovalent Cu in halides too weakly against divalent Cu and the metal, by 0.3 to 0.5 eV for each Cu atom in our tests against measurement. So it makes the real CuCl, CuBr and CuI unstable, and halides with less Cu too stable.", "In our tests on five chlorides and bromides, the gap in r²SCAN with a U was up to 1.5 eV too narrow.", "r²SCAN+U+rVV10 can choose the wrong magnetic order, or give one to a crystal that really has none."], "caution": "Some of these results are doubtful; see the notes after them.", "structure": {"cell": {"a": 5.706, "b": 5.759, "c": 6.714, "alpha": 114, "beta": 114.86, "gamma": 90.42}, "sites": [["Cu", "1a", 0, 0, 0], ["Fe", "1a", 0.7373, 0.2306, 0.488], ["I", "1a", 0.1374, 0.6139, 0.7467], ["Br", "1a", 0.379, 0.362, 0.2443], ["Br", "1a", 0.625, 0.1221, 0.7471], ["Br", "1a", 0.8666, 0.8759, 0.2482]], "relaxed_in": "r²SCAN+U+rVV10 (U = 2.5 eV on Fe)", "starting_structure": "a calculated one from the Open Quantum Materials Database"}, "values": {"neel_temperature_K": null, "mean_field_temperature_K": null, "curie_weiss_temperature_K": -63, "model_keeps_the_order": false, "magnon_bandwidth_meV": null, "mean_spins_with_what_they_induce_μB": {"Fe": 5.0}, "chief_couplings": [{"pair": "Fe–Fe", "distance_Å": 5.76, "neighbours": 2, "spins": "parallel", "J_meV": -0.13}, {"pair": "Fe–Fe", "distance_Å": 6.71, "neighbours": 2, "spins": "opposed", "J_meV": -1.06}, {"pair": "Fe–Fe", "distance_Å": 6.74, "neighbours": 2, "spins": "opposed", "J_meV": -1.86}, {"pair": "Fe–Fe", "distance_Å": 6.84, "neighbours": 2, "spins": "opposed", "J_meV": -1.54}, {"pair": "Fe–Fe", "distance_Å": 6.84, "neighbours": 2, "spins": "opposed", "J_meV": -1.33}, {"pair": "Fe–Fe", "distance_Å": 8.08, "neighbours": 2, "spins": "parallel", "J_meV": -1.71}, {"pair": "Fe–Fe", "distance_Å": 8.14, "neighbours": 2, "spins": "parallel", "J_meV": -0.58}]}, "ground_state": {"method": "r²SCAN+U+rVV10", "program": "dft", "energy_above_hull_meV_per_atom": 91, "magnetic_order": "antiferromagnetic"}, "notes_on_the_results": {"notes": ["They are fitted to E = −Σ J e·e over pairs of unit vectors, so a positive J favours parallel spins. There are 8 couplings, out to 8.1 Å, which take in those of longer bonds. Of the couplings, 1 is too small to tell from none, and taken as none. The fit misses the energies by 0.10 meV per spin, where those energies span 12 meV per spin.", "All of one atom's couplings add up to: Fe +6.74 meV. In such a sum each counts as positive where it favours this order. In the model, parallel spins lie 12 meV per spin above this order, with the structure held.", "Cooled in UppASD, the model ends in a spiral or canted state, 1.4 meV per spin below this order. That gain is 29.3% of the cooled state's energy. In that state the Fe–Fe pairs at 6.84 Å that are opposed in this order have a mean cosine of −0.68, and the Fe–Fe pairs at 8.08 Å that are parallel in this order have a mean cosine of −0.74.", "In a classical Monte Carlo (UppASD) the cooled state orders at 23 K, against 37 K in mean field. Since that state isn't the collinear order that was calculated, neither of its temperatures is given as a value."]}, "run_times": {"this_property": ["r²SCAN+U+rVV10 single point, 28 runs (spin-polarised): from 10 s to 1.7 min (both of those: 24 atoms, 16 k-points) on 16 vCPUs, summing to 15 min.", "UppASD, classical Heisenberg Monte Carlo temperature scan with the model's ground state (2 spins and 14 couplings per cell, supercells of some thousands of spins): 34 s on 16 vCPUs (AMD EPYC).", "Together these used 4.1 vCPU-hours."]}}